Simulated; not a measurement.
{"formula": "K2AcPuO6", "space_group": "P2_1/c", "property": "refractive index and optical absorption", "method": {"name": "r²SCAN by independent particles, moved to HSE06's gap, without excitons, local fields, phonons or spin–orbit coupling", "program": "dft", "known_error": "We have no test on magnets, and in our tests on 54 other crystals with direct gaps over 1.2 eV, it missed the refractive index measured below the gap by 3% on average."}, "notes": ["In a magnet one shift for all transitions is crude, and those within an ion's own shell, which colour many such crystals, are missing. With Pu, spin–orbit coupling could lower the edge by anything from almost nothing to about 1.2 eV, and no value from this spectrum is corrected for that. If p, d or f levels of Pu form a band edge, spin–orbit coupling mixes them, which can brighten a weak or forbidden transition, though not one that parity forbids. r²SCAN misplaces the f levels of Pu, so the transitions from or to them are unreliable.", "Spin–orbit coupling, which is left out, splits a partly filled f shell, and may change the gap and this spectrum markedly.", "The onsets share the error of HSE06's gap. We have no test on such magnets, and in our tests on four magnetic dioxides of actinides HSE06 missed the measured gap by 0.3 eV on average.", "The remaining notes are on the crystal's structure and ground state.", "A partly filled 5f shell has several states in r²SCAN, and a calculation can end in one that is up to 0.1 eV per atom above the lowest, with another gap and another ranking of the magnetic orders.", "r²SCAN puts the filled 5f levels of plutonium too high and the empty ones too low, so the real gap may be much wider than r²SCAN's, as it was by 1.5 to 2 eV in our tests of three dioxides.", "With spin–orbit coupling a gap in r²SCAN is usually too narrow, so it needn't be nearer the real one than the gap without.", "r²SCAN can choose the wrong magnetic order, or give one to a crystal that really has none."], "caution": "The crystal's structure or ground state is in some doubt; see the notes after the results.", "structure": {"cell": {"a": 6.232, "b": 6.235, "c": 10.784, "beta": 125.13}, "sites": [["K", "4e", 0.2537, 0.0188, 0.7504], ["Ac", "2a", 0, 0, 0], ["Pu", "2d", 0.5, 0, 0.5], ["O", "4e", 0.2181, 0.0117, 0.2765], ["O", "4e", 0.2759, 0.6942, 0.0292], ["O", "4e", 0.34, 0.2448, 0.0313]], "relaxed_in": "r²SCAN", "starting_structure": "a calculated one from the Alexandria database"}, "values": {"refractive_index_at_long_wavelengths": 2.07, "electronic_permittivity": 4.28, "refractive_index_at_589_nm": 2.17, "birefringence_at_long_wavelengths": 0.002, "birefringence_at_589_nm": 0.002, "abbe_number": 13, "onset_of_direct_absorption_at_1_per_μm_eV": 3.41, "onset_above_band_gap_eV": 0.19, "onset_of_direct_absorption_at_10_per_μm_eV": 3.59, "direct_absorption_at_589_nm_per_μm": 0, "efficiency_of_an_ideal_solar_cell_0.5_μm_thick_by_direct_absorption_percent": 1.7}, "ground_state": {"method": "r²SCAN", "program": "dft", "energy_above_hull_meV_per_atom": 0, "magnetic_order": "antiferromagnetic"}, "notes_on_the_results": {"notes": ["Every transition is moved up by 1.16 eV, which makes the least direct gap 3.22 eV, as in HSE06. That is also its band gap.", "The transition across r²SCAN's least direct gap is forbidden or nearly so: its Kane energy 2|p|²/m is under 0.01 eV. The first transition at that point whose mean Kane energy is 1 eV or more lies 2.48 eV higher.", "The polarisations' onsets lie close together: their spread, from where one reaches 1 per μm to where all do, is 0.02 eV.", "Up to 10 eV, the mean ε₂, smoothed by 0.1 eV, has peaks of 5.5 at 3.9 eV, 2.9 at 4.8 eV, 7.3 at 6.0 eV and 3.2 at 8.5 eV.", "The remaining notes are on the crystal's structure and ground state.", "The ground state's moments on plutonium are the spins alone, without the orbital moments that spin–orbit coupling brings. The real moments on plutonium, and their order, may be quite different, or they may vanish.", "The ground state's band edges weren't searched for again with spin–orbit coupling, so its gap with that may be too wide."]}, "run_times": {"this_property": ["HSE06 single point with band energies, 2 runs (40 atoms, 9 k-points, bands at 1 k-point, spin-polarised): 9.1 to 12 min each on 32 vCPUs (Intel Xeon).", "PBEsol+U single point, 2 runs (40 atoms, 9 k-points, spin-polarised): 48 to 49 s each on 4 vCPUs (Intel Xeon).", "PBEsol+U search for the lowest filling of the orbitals (40 atoms, 9 k-points, spin-polarised, light settings): 3.8 min on 4 vCPUs (Intel Xeon).", "r²SCAN single point with independent-particle optics, 2 runs (40 atoms, 54 k-points, spin-polarised): 66 s (1 k-point for the optics, 156 empty bands) and 3.6 h (233 empty bands, k·p interpolation between the k-points) on 16 vCPUs.", "Together these used 69 vCPU-hours."]}}